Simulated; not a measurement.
{"formula": "Na3VP3O9N", "space_group": "P2_13", "property": "magnetic ordering temperature, exchange couplings and magnons", "method": {"name": "r²SCAN+U (U = 1 eV on V) fit to collinear orders' energies, with a classical Monte Carlo", "program": "The DFT code and UppASD 6.0.2", "known_error": "On oxides and fluorides with a U it was mostly too low, and came within a quarter of the measured ordering temperature for 7 of 9 in our first test but only 1 of 11 in a second, where it gave 0.1 to 2 times the measured one, and it was far too high for a ferromagnetic iodide."}, "notes": ["These values belong to the calculated collinear order, which may well not be the real one, and another order would have others.", "The couplings are from the energies of collinear orders, with the relaxed crystal held. 7 runs were made, in cells of up to 136 atoms. The k-meshes have 8 to 27 points.", "The magnons are from linear spin-wave theory without anisotropy.", "The Curie–Weiss temperature is much rougher than an ordering temperature, and can have the wrong sign where couplings compete.", "A coupling's neighbours are the number of such pairs that an atom of its first site has, on average.", "With the same couplings, quantum spins S would have mean-field and Curie–Weiss temperatures (S + 1)/S times as large as these classical ones.", "With a U the couplings and magnons may still be too strong. Classical spins order too low, which can hide that in the temperature.", "The remaining notes are on the crystal's structure and ground state.", "In our tests on oxides, the gap in r²SCAN with a U missed measured ones by 0.5 eV on average, and was about as often too wide as too narrow.", "r²SCAN+U can choose the wrong magnetic order, or give one to a crystal that really has none."], "caution": "The crystal's structure or ground state is in some doubt; see the notes after the results.", "values": {"curie_temperature_K": 1.4, "mean_field_temperature_K": 2.0, "curie_weiss_temperature_K": 2.0, "model_keeps_the_order": true, "magnon_bandwidth_meV": 0.76, "spin_wave_stiffness_meV_Å2": 2.9, "exchange_stiffness_pJ_per_m": 0.01, "mean_spins_with_what_they_induce_μB": {"V": 2.0}, "chief_couplings": [{"pair": "V–V", "distance_Å": 5.89, "neighbours": 6, "J_meV": 0.08}, {"pair": "V–V", "distance_Å": 7.94, "neighbours": 6, "J_meV": 0.0}]}, "structure": {"cell": {"a": 9.423}, "sites": [["Na", "4a", 0.0088, 0.0088, 0.0088], ["Na", "4a", 0.392, 0.392, 0.392], ["Na", "4a", 0.8016, 0.8016, 0.8016], ["V", "4a", 0.5798, 0.5798, 0.5798], ["P", "12b", 0.0834, 0.245, 0.3325], ["O", "12b", 0.0002, 0.1113, 0.372], ["O", "12b", 0.0226, 0.8532, 0.2272], ["O", "12b", 0.0485, 0.8317, 0.8087], ["N", "4a", 0.1966, 0.1966, 0.1966]], "relaxed_in": "r²SCAN+U (U = 1 eV on V)", "starting_structure": "a measured one from the Crystallography Open Database"}, "ground_state": {"method": "r²SCAN+U", "program": "dft", "energy_above_hull_meV_per_atom": 0, "magnetic_order": "ferromagnetic", "kind_of_order_is_decided_in_this_method": false}, "notes_on_the_results": {"notes": ["They are fitted to E = −Σ J e·e over pairs of unit vectors, so a positive J favours parallel spins. There are 2 couplings, out to 7.9 Å, which take in those of longer bonds. The fit misses the energies by 0.00 meV per spin, where those energies span 0.34 meV per spin.", "All of one atom's couplings add up to: V +0.51 meV.", "In the model this order is stable against every small turn, so no spiral, canting or other order lies lower.", "The remaining notes are on the crystal's structure and ground state.", "The magnetic order is undecided, since the lowest states are too close to rank with confidence.", "The gap depends on the order: in r²SCAN+U and on the same k-points, another state, with opposed spins and no net moment, has a gap that is 0.07 eV wider."]}, "run_times": {"this_property": ["r²SCAN+U single point, 7 runs (spin-polarised): from 28 s (68 atoms, 3×3×3 k-mesh) to 2.5 min (136 atoms, 8 k-points) on 16 vCPUs, summing to 11 min.", "UppASD, classical Heisenberg Monte Carlo temperature scan with the model's ground state and spin waves (4 spins and 24 couplings per cell, supercells of some thousands of spins): 16 s on 16 vCPUs (Intel Xeon).", "Together these used 3.0 vCPU-hours."]}}